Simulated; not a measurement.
{"molecule": "BCl3(PH3)", "what": "The cross section and rate for the ionisation of trichloro(phosphine)boron by electrons, with its polarisability, in the gas", "formula": "H3BCl3P", "ligands": {"PH3": "phosphine"}, "about": "Each species is calculated as one molecule in vacuum, in its lowest form found. Molecules are chosen to fill series, and some have never been made.", "series": ["The ions of MCl3(PH3), in the gas", "The ions of B(PH3)X3, in the gas", "The ions of BCl3L (L neutral), in the gas", "The ions of BClₙ(PH3), in the gas"], "method": {"structure": "The lowest form found of the neutral, a singlet, from starts that the learned potential OrbMol-v2 proposed. It was relaxed in ωB97X-D3(BJ), in PySCF.", "cross_section": "The binary-encounter-Bethe (BEB) model of Kim and Rudd (Phys. Rev. A 50, 3954), a formula with no fitted constant, on the binding and kinetic energies of Hartree–Fock orbitals from PySCF 2.15.1. Those are in def2-TZVP. The level with the largest share (94%) of the orbital that ωB97X-D3(BJ)'s ion lacks is moved to ωB97M-V's vertical ionisation energy, as is any that lies above that, and the others keep Hartree–Fock's energies, which are often too deep. The rates depend strongly on those levels, so they're rougher than the peak. It's the total over all the ions that a collision gives, but leaves out excitation followed by autoionisation. Orbitals of like energies are listed together. Atoms beyond Ne have that basis uncontracted, and SBKJC core potentials, after Huo and Kim (Chem. Phys. Lett. 319, 576). Ionisation from those cores is left out.", "on_G₀W₀'s_levels": "The same sum, on ωB97X-D3(BJ)'s orbitals in that basis, with their binding energies from PySCF's G₀W₀ (density-fitted, by analytic continuation), and with no level moved. Each estimates a band of the photoelectron spectrum, without spin–orbit coupling, though beyond about 20 eV a real band often breaks up into satellites. Levels that DFT puts deeper than 40 eV only keep DFT's energies, and are marked so. A level's make-up is Löwdin's, in the free atoms' orbitals.", "dipole_and_polarisability": "ωB97M-V without its VV10 term, in PySCF, with all electrons in x2c-TZVPPall and diffuse functions. The polarisability is the electronic part alone, from the dipole in small static fields."}, "checks_against_measurements": ["On 13 measured peak cross sections of main-group molecules (etchants, CO2 and halides of Si, Ga, Ge and Sn), BEB on Hartree–Fock's levels is off by a mean of 1.54 Å² (20.6%), and it misses the limits that were set beforehand (20% in values, 50% in their differences, and 85% of those with the right sign). Its mean signed error is -9.8%, and its largest is 3.71 Å². Its differences between related molecules are 38% off, and 10 of the 11 that are clearly not zero have the right sign. On those 13, BEB on G₀W₀'s levels is off by 22.7%, and misses the limits too. On 7 more (alcohols, oxides of nitrogen and C2H2), which are too few to judge, the two are off by 12.5% and 20.6%, or 16.1% and 19.5% with a rough value for SiMe4.", "The rates, and the cross sections away from the peak, aren't checked.", "On 240 measured photoelectron bands up to 20 eV, of 50 small closed-shell molecules with no metal (matched in order), G₀W₀ is off by a mean of 0.24 eV (1.6%) and at most 1.0 eV, which passes the limit of 3% that was set beforehand. On 58 measured first bands of closed shells, many with heavy atoms, G₀W₀ is off by a mean of 0.15 eV (1.3%) and at most 0.5 eV, which passes the limit of 3% that was set beforehand. Radicals' aren't checked.", "On 16 measured polarisabilities (of hydrides, halides, three metallocenes and OsO4), ωB97M-V is off by a mean of 0.31 Å³ (3.6%), which passes the limit of 6% that was set beforehand, as do its trends. It had no case like this one, so this counts as unchecked."], "vertical_ionisation_energy_eV": {"ωB97M-V": 10.44, "PBE0-D3(BJ)": 10.15, "r²SCAN-D4": 9.95, "B2GP-PLYP-D3(BJ)": 10.39, "CCSD(T)": 10.6}, "Hartree–Fock_orbitals_[binding_eV,kinetic_eV,electrons]": [[11.2, 24.1, 2, "moved to the ionisation energy"], [11.4, 25.5, 2], [11.9, 24.7, 4], [12.6, 23.0, 4], [15.0, 23.0, 4], [15.5, 19.8, 2], [17.1, 16.9, 4], [18.9, 23.8, 2], [25.9, 10.9, 2], [29.1, 15.2, 4], [30.8, 14.6, 2], [210.1, 296.9, 2]], "BEB_cross_section_Å²": {"12 eV": 0.3, "15 eV": 2.07, "20 eV": 5.76, "30 eV": 10.9, "50 eV": 14.9, "70 eV": 15.5, "100 eV": 14.8, "200 eV": 11.4, "500 eV": 6.47, "1000 eV": 3.87}, "its_peak": {"eV": 68, "Å²": 15.5}, "BEB_rate_coefficient_for_Maxwellian_electrons_m³_per_s": {"kT = 2 eV": {"value": 2.9e-16, "with_the_methods'_highest_and_lowest_ionisation_energies": [2.9e-16, 3.3e-16]}, "kT = 3 eV": {"value": 2.8e-15, "with_the_methods'_highest_and_lowest_ionisation_energies": [2.7e-15, 3e-15]}, "kT = 5 eV": {"value": 2e-14, "with_the_methods'_highest_and_lowest_ionisation_energies": [2e-14, 2.1e-14]}, "kT = 10 eV": {"value": 1.1e-13, "with_the_methods'_highest_and_lowest_ionisation_energies": [1.1e-13, 1.1e-13]}}, "on_G₀W₀'s_levels": {"G₀W₀_levels_[binding_eV,kinetic_eV,electrons,make-up]": [[10.7, 25.0, 4, "86% Cl 3p"], [11.2, 24.9, 4, "98% Cl 3p"], [11.8, 23.1, 4, "98% Cl 3p"], [14.1, 23.2, 4, "70% Cl 3p"], [14.5, 20.0, 2, "46% Cl 3p, 24% B 2p"], [16.2, 16.9, 4, "44% P 3p, 43% H 1s"], [17.3, 24.2, 2, "38% Cl 3p"], [23.3, 11.0, 2, "52% P 3s, 30% H 1s"], [24.5, 15.4, 4, "80% Cl 3s"], [25.9, 14.8, 2, "67% Cl 3s, 22% B 2s"], [189.4, 296.6, 2, "100% B 1s", "DFT's"]], "BEB_cross_section_Å²": {"12 eV": 0.539, "15 eV": 2.78, "20 eV": 6.98, "30 eV": 12.6, "50 eV": 16.8, "70 eV": 17.3, "100 eV": 16.4, "200 eV": 12.4, "500 eV": 7.03, "1000 eV": 4.19}, "its_peak": {"eV": 66, "Å²": 17.3}, "BEB_rate_coefficient_for_Maxwellian_electrons_m³_per_s": {"kT = 2 eV": 4e-16, "kT = 3 eV": 3.6e-15, "kT = 5 eV": 2.4e-14, "kT = 10 eV": 1.3e-13}, "agreement": "Its first level, at 10.68 eV, is 2% above ωB97M-V's vertical ionisation energy without its spin–orbit shift. Its peak is 12% above that on Hartree–Fock's levels, and its rate at kT = 3 eV is 28% above theirs."}, "in_ωB97M-V": {"dipole_moment_D": 5.57, "mean_polarisability_Å³": 12.6}, "atoms_in_ωB97X-D3(BJ)_Å": "B 0.000 0.000 0.000; Cl -0.942 -1.011 -1.192; Cl 0.005 1.786 -0.376; Cl 1.641 -0.678 0.422; P -1.034 -0.141 1.682; H -2.351 0.327 1.605; H -1.177 -1.443 2.178; H -0.497 0.566 2.765", "run_times": ["ωB97X-D3(BJ) relaxations of a neutral species, with its vibrations, and its single points in four functionals and with spin–orbit coupling, and its ions at that structure, its Hartree–Fock orbitals and its dipole in small fields, in PySCF (8 atoms): 595 s on 4 vCPUs (AMD EPYC).", "ωB97X-D3(BJ) single points of a neutral and its cation, with the neutral's Hartree–Fock orbitals and G0W0 levels, in PySCF (8 atoms): 73 s on 4 vCPUs (AMD EPYC)."]}